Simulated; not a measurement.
{"material": "amorphous SiO₂/largely crystalline HfO₂ with an oxide layer of 50% Ba and 50% La, at 3.6×10¹⁴ cations/cm²", "family": "thinner and thicker dipole layers between amorphous silica and largely crystalline hafnia", "design": {"dopant": "La", "codopant": "Ba", "share": 50, "cations": 4}, "added_cations_1e14_per_cm2": {"Ba": 1.81, "La": 1.81}, "method": "Learned potentials made this structure. NEP89 quenched the two films, and PET-MAD relaxed them, and then, with every mass set to 25 u, melted the middle of the stack at 5000 K, held it at 3200 K for 4.5 ps, cooled it to 1400 K in 9 ps and then to 100 K, and relaxed it. r²SCAN at 500 eV (PAW, Γ point, dipole correction) then relaxed it for up to 12 steps, towards 0.12 eV/Å. Atoms tagged 0 stayed where the potentials put them, and those tagged 2 moved as one body. The undoped stacks' and crystalline oxides' values were calculated beforehand in the DFT code, with the same PAW files. A threshold shift is the vacuum step of a blank, which is the same stack with a layer of HfO₂, less this stack's. The blank's layer has as many cations as this one. What HSE06 adds to the blank is taken from a blank with eight. No cell was tested for whether bonds still join the silica to the hafnia.", "check_against_measurements": "At this dose the method failed its check. With La, Al and Y, mean shifts from the blank were 0.165 V off, where predicting no shift gives 0.166, though the three came out in the measured order. From the stack with no layer, which wasn't the check's zero, they were 0.05 V off. The measured values were interpolated or scaled from other doses, and the other elements and quantities are unchecked at this one. No measured shift was compared for Ba. Measured with La alone, in other stacks: −55 mV for each 10¹⁴/cm² (Suarez-Segovia et al., IEEE Electron Device Letters), and −0.35 V from a cap of unknown dose (Sato et al., VLSI Symposium 2008).", "limits": "There is no silicon channel, gate metal or fixed charge, and the layer was put at the interface by hand. The potentials have no explicit long-range electrostatics. PET-MAD's energies favour large dipoles more than r²SCAN's do, so it probably exaggerates differences between layers. The slab's free faces can set its gap. The melt's height is fixed by an assumed volume for each oxide, which the added thickness mostly repeats.", "note": "This is one small glass. Its step scatters from glass to glass by 0.6 to 1.2 V, depending on the layer, so only the mean of many is a prediction. A state's shares are as the DFT code divides it among the atoms, and another division would give other shares.", "zero_of_the_shifts": "The blank only adds HfO₂ to HfO₂, which should shift nothing, yet its vacuum step lies 0.21 ± 0.05 V from that of the stack with no layer, for an unknown cause. So the zero of these shifts is unsure by about that much, and those from the blank were mostly more negative than the measured ones.", "threshold_shift_of_all_cells_V": {"mean": -0.642, "standard_error": 0.069, "cells": 128, "mean_from_the_stack_with_no_layer": -0.429}, "r2SCAN": {"vacuum_step_hafnia_less_silica_eV": -1.852, "slab_gap_eV": 3.558, "highest_filled_state_shares": {"Si": 0.04, "O": 0.94, "Hf": 0.0, "Ba": 0.0, "La": 0.02}, "lowest_empty_state_shares": {"Si": 0.0, "O": 0.39, "Hf": 0.61, "Ba": 0.0, "La": 0.0}, "threshold_shift_V": 0.027, "largest_force_left_eV_per_angstrom": 0.089, "dopants": {"Ba": {"effective_coordination_number": 6.23, "oxygen_bond_angstrom": 2.723, "share_of_its_oxygens_on_Si": 0.42, "share_of_its_oxygens_on_Hf": 0.67}, "La": {"effective_coordination_number": 5.13, "oxygen_bond_angstrom": 2.391, "share_of_its_oxygens_on_Si": 0.56, "share_of_its_oxygens_on_Hf": 0.44}}, "Si_O_Si_bridges": 44, "oxygens_on_one_Si": 8, "O_O_bonds": 0}, "structure_from_the_learned_potentials": {"cell_angstrom": [10.5, 10.5, 28.0], "elements": "Si O Si O O O O O O Si O O Si O O O Si O O O Si O O O Si O O O O O Si O Si Si Si Si Si Si O O O O O Si Si O O O Si O O Si O Si Si O O Si O Si O O O O Si O O O O O Si O O Hf O O O O O O O O Hf Hf O Hf O O Hf O O O O O O O O O Hf Hf Hf Hf Hf Hf Hf O Hf O O O O O Hf Hf Hf Hf O O O Hf O O O Hf O O O Hf O O O O O Hf Hf O O O O Hf O Hf O O O O Ba O O La Ba O La", "tags": "001010011000010001111111000001010000111000110110110101100110010001101110211221221112112121212112221212111221111211212211222211222212122112121221111111111", "positions_angstrom": [[4.132, 8.754, 5.906], [2.688, 8.373, 5.204], [1.723, 0.055, 14.336], [7.721, 10.191, 6.267], [8.01, 1.721, 12.572], [3.812, 10.216, 6.514], [1.936, 1.716, 6.024], [3.91, 3.02, 10.134], [4.747, 8.903, 11.978], [5.612, 3.394, 6.618], [0.353, 2.418, 8.114], [10.269, 0.332, 6.62], [8.254, 7.881, 8.441], [8.959, 2.925, 10.274], [8.756, 3.938, 7.876], [3.432, 5.638, 8.324], [9.342, 2.672, 8.707], [1.538, 2.001, 10.818], [2.565, 7.439, 12.11], [6.415, 2.302, 10.458], [4.038, 7.563, 11.398], [5.97, 4.9, 10.18], [10.19, 3.077, 12.769], [1.443, 6.356, 10.012], [0.407, 1.832, 6.576], [3.043, 1.366, 8.293], [9.001, 9.326, 8.424], [4.945, 4.82, 6.194], [0.233, 7.231, 5.525], [8.264, 8.976, 12.188], [9.237, 6.753, 5.964], [3.694, 7.673, 9.818], [8.638, 3.799, 6.249], [2.546, 6.866, 8.949], [3.883, 5.871, 6.769], [1.753, 7.31, 6.051], [1.207, 6.616, 11.614], [7.718, 2.681, 11.354], [3.561, 0.45, 10.837], [9.83, 2.774, 5.748], [2.514, 5.866, 5.874], [5.71, 3.415, 8.222], [2.205, 2.996, 13.192], [1.976, 4.544, 13.779], [7.04, 8.724, 6.048], [5.239, 0.8, 12.959], [1.246, 9.266, 15.236], [8.46, 1.379, 8.229], [5.445, 3.4, 9.774], [0.768, 0.723, 13.176], [4.424, 7.41, 6.794], [8.645, 7.612, 11.515], [5.634, 8.903, 5.244], [6.469, 5.474, 11.608], [0.971, 2.199, 12.418], [9.16, 6.843, 7.587], [8.917, 5.226, 5.536], [2.943, 1.702, 9.972], [8.162, 7.424, 9.953], [3.354, 1.25, 6.725], [6.888, 8.104, 7.569], [1.242, 5.329, 12.543], [7.098, 3.296, 5.952], [4.581, 2.198, 6.213], [8.854, 0.055, 7.379], [3.028, 10.098, 13.463], [7.692, 6.402, 12.117], [1.863, 7.658, 7.671], [10.245, 7.303, 11.715], [5.09, 6.382, 11.946], [4.113, 10.41, 12.28], [8.114, 7.74, 5.301], [9.203, 1.535, 22.742], [7.06, 1.562, 17.194], [7.18, 1.703, 15.227], [6.394, 1.533, 22.792], [9.204, 5.038, 22.74], [8.114, 8.517, 19.158], [1.464, 3.284, 20.98], [3.959, 8.534, 22.743], [5.723, 3.121, 17.455], [0.136, 5.064, 18.779], [1.564, 8.4, 17.066], [10.498, 10.282, 22.369], [5.583, 6.732, 17.044], [4.178, 3.514, 18.698], [3.954, 1.54, 22.738], [8.156, 10.234, 17.127], [7.831, 1.535, 21.269], [2.816, 5.084, 19.032], [3.995, 6.783, 20.783], [1.076, 4.729, 15.119], [9.21, 8.536, 22.742], [0.094, 8.722, 18.44], [3.477, 4.97, 14.129], [3.951, 5.038, 22.744], [6.393, 5.033, 22.793], [3.989, 3.291, 20.783], [6.83, 5.032, 17.3], [5.248, 6.784, 22.369], [6.84, 8.461, 17.287], [2.583, 5.036, 21.267], [9.533, 3.317, 18.636], [9.486, 6.79, 18.596], [4.19, 6.8, 18.599], [6.714, 3.285, 20.979], [0.001, 6.784, 22.364], [5.377, 5.13, 18.905], [8.139, 5.0, 19.091], [2.514, 10.225, 17.39], [8.093, 1.586, 19.097], [9.24, 3.283, 20.785], [1.463, 5.047, 17.12], [1.803, 1.713, 17.311], [7.831, 5.035, 21.268], [4.017, 10.148, 18.699], [9.243, 10.283, 20.785], [1.144, 5.035, 22.79], [6.719, 4.772, 15.316], [9.34, 10.263, 18.731], [1.144, 1.533, 22.796], [6.4, 8.536, 22.794], [6.717, 10.284, 20.977], [5.243, 3.285, 22.367], [2.063, 1.271, 15.378], [0.323, 6.752, 16.969], [6.719, 6.786, 20.982], [5.251, 10.283, 22.367], [1.467, 10.285, 20.98], [3.994, 10.281, 20.786], [8.307, 3.366, 17.049], [9.244, 6.786, 20.782], [5.455, 0.44, 17.602], [2.586, 8.536, 21.269], [2.58, 1.535, 21.27], [0.458, 3.243, 17.152], [8.086, 6.8, 17.175], [1.47, 6.786, 20.975], [0.178, 1.263, 18.537], [10.494, 3.283, 22.369], [2.896, 6.828, 16.941], [7.836, 8.535, 21.27], [1.15, 8.533, 22.792], [2.796, 8.399, 19.105], [3.105, 1.626, 19.063], [6.415, 8.89, 15.437], [4.757, 7.004, 14.671], [3.004, 3.402, 17.048], [5.319, 8.559, 18.699], [8.54, 3.492, 14.385], [4.582, 2.746, 14.731], [7.095, 4.045, 12.243], [7.244, 10.304, 13.694]]}, "structure_after_r2SCAN": {"cell_angstrom": [10.5, 10.5, 28.0], "elements": "Si O Si O O O O O O Si O O Si O O O Si O O O Si O O O Si O O O O O Si O Si Si Si Si Si Si O O O O O Si Si O O O Si O O Si O Si Si O O Si O Si O O O O Si O O O O O Si O O Hf O O O O O O O O Hf Hf O Hf O O Hf O O O O O O O O O Hf Hf Hf Hf Hf Hf Hf O Hf O O O O O Hf Hf Hf Hf O O O Hf O O O Hf O O O Hf O O O O O Hf Hf O O O O Hf O Hf O O O O Ba O O La Ba O La", "tags": "001010011000010001111111000001010000111000110110110101100110010001101110211221221112112121212112221212111221111211212211222211222212122112121221111111111", "positions_angstrom": [[4.132, 8.754, 5.906], [2.688, 8.373, 5.204], [1.852, 0.065, 14.194], [7.721, 10.191, 6.267], [8.144, 1.808, 12.506], [3.812, 10.216, 6.514], [1.936, 1.716, 6.024], [3.948, 3.049, 10.14], [4.822, 8.891, 11.888], [5.612, 3.394, 6.618], [0.353, 2.418, 8.114], [10.269, 0.332, 6.62], [8.254, 7.881, 8.441], [8.991, 2.986, 10.258], [8.756, 3.938, 7.876], [3.432, 5.638, 8.324], [9.342, 2.672, 8.707], [1.591, 1.99, 10.716], [2.577, 7.49, 12.066], [6.443, 2.327, 10.451], [4.047, 7.583, 11.339], [6.026, 4.926, 10.134], [10.386, 3.092, 12.705], [1.43, 6.367, 9.981], [0.407, 1.832, 6.576], [3.043, 1.366, 8.293], [9.001, 9.326, 8.424], [4.945, 4.82, 6.194], [0.233, 7.231, 5.525], [8.443, 9.008, 12.063], [9.237, 6.753, 5.964], [3.692, 7.706, 9.771], [8.638, 3.799, 6.249], [2.546, 6.866, 8.949], [3.883, 5.871, 6.769], [1.753, 7.31, 6.051], [1.26, 6.59, 11.584], [7.749, 2.742, 11.31], [3.666, 0.482, 10.8], [9.83, 2.774, 5.748], [2.514, 5.866, 5.874], [5.71, 3.415, 8.222], [2.411, 2.937, 13.053], [2.225, 4.496, 13.623], [7.04, 8.724, 6.048], [5.455, 0.767, 12.838], [1.367, 9.285, 15.088], [8.46, 1.379, 8.229], [5.474, 3.429, 9.767], [0.912, 0.677, 13.001], [4.424, 7.41, 6.794], [8.699, 7.579, 11.48], [5.634, 8.903, 5.244], [6.483, 5.514, 11.567], [1.125, 2.183, 12.315], [9.16, 6.843, 7.587], [8.917, 5.226, 5.536], [3.012, 1.714, 9.935], [8.187, 7.367, 9.937], [3.354, 1.25, 6.725], [6.888, 8.104, 7.569], [1.456, 5.251, 12.402], [7.098, 3.296, 5.952], [4.581, 2.198, 6.213], [8.854, 0.055, 7.379], [3.222, 10.144, 13.423], [7.658, 6.474, 12.137], [1.863, 7.658, 7.671], [10.257, 7.151, 11.758], [5.084, 6.386, 11.856], [4.272, 10.419, 12.203], [8.114, 7.74, 5.301], [9.511, 1.588, 22.524], [7.342, 1.616, 17.026], [7.441, 1.76, 15.086], [6.702, 1.586, 22.574], [9.512, 5.091, 22.522], [8.393, 8.56, 18.944], [1.772, 3.337, 20.762], [4.268, 8.587, 22.525], [6.022, 3.168, 17.301], [0.415, 5.127, 18.593], [1.836, 8.447, 16.89], [10.806, 10.335, 22.151], [5.862, 6.776, 16.862], [4.447, 3.554, 18.48], [4.262, 1.593, 22.52], [8.42, 10.273, 16.914], [8.14, 1.588, 21.051], [3.094, 5.13, 18.81], [4.304, 6.836, 20.565], [1.342, 4.741, 14.964], [9.518, 8.589, 22.524], [0.37, 8.766, 18.246], [3.729, 4.942, 13.935], [4.26, 5.091, 22.526], [6.701, 5.086, 22.575], [4.297, 3.344, 20.565], [7.086, 5.083, 17.122], [5.556, 6.837, 22.151], [7.116, 8.492, 17.085], [2.891, 5.088, 21.049], [9.819, 3.377, 18.436], [9.767, 6.84, 18.376], [4.47, 6.852, 18.388], [7.022, 3.338, 20.761], [0.309, 6.837, 22.146], [5.64, 5.18, 18.711], [8.422, 5.058, 18.886], [2.852, 10.261, 17.124], [8.396, 1.631, 18.897], [9.548, 3.336, 20.567], [1.75, 5.095, 16.938], [2.067, 1.75, 17.119], [8.139, 5.088, 21.05], [4.304, 10.204, 18.48], [9.551, 10.336, 20.567], [1.453, 5.088, 22.572], [6.923, 4.815, 15.161], [9.613, 10.302, 18.513], [1.452, 1.586, 22.578], [6.709, 8.589, 22.576], [7.026, 10.336, 20.759], [5.552, 3.338, 22.149], [2.1, 1.317, 15.206], [0.61, 6.792, 16.775], [7.027, 6.839, 20.764], [5.559, 10.336, 22.149], [1.776, 10.338, 20.762], [4.302, 10.334, 20.568], [8.598, 3.428, 16.853], [9.552, 6.839, 20.564], [5.734, 0.513, 17.416], [2.895, 8.589, 21.051], [2.888, 1.588, 21.052], [0.757, 3.3, 17.009], [8.373, 6.842, 16.948], [1.778, 6.839, 20.757], [0.459, 1.273, 18.31], [10.802, 3.336, 22.151], [3.176, 6.882, 16.727], [8.144, 8.588, 21.052], [1.459, 8.586, 22.574], [3.071, 8.451, 18.89], [3.383, 1.667, 18.862], [6.628, 8.904, 15.26], [4.908, 7.075, 14.527], [3.297, 3.423, 16.824], [5.594, 8.614, 18.487], [8.779, 3.58, 14.266], [4.892, 2.776, 14.528], [7.137, 4.094, 12.196], [7.494, 10.342, 13.586]]}, "run_times": ["melt and quench of 2 cells with the learned potential PET-MAD, 64 runs (153 atoms): 1,863 to 4,908 s each on 4 vCPUs (AMD EPYC, Intel Xeon).", "r²SCAN relaxation, 128 runs (153 atoms): 119 to 816 s each on 16 vCPUs (AMD EPYC, Intel Xeon).", "HSE06 single point, 4 runs (153 atoms): 329 to 444 s each on 16 vCPUs (AMD EPYC)."]}